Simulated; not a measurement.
{"formula": "YSc4O", "space_group": "Cmcm", "property": "Bader charges", "method": {"name": "r²SCAN, with Bader's analysis of the density", "program": "our DFT code", "known_error": "In our tests on over 100 crystals, our DFT code's and VASP's mean charges of an element differed by 0.01 e in the median, and by about 0.3 e at most, in perchlorates, where our DFT code's match a calculation with all the electrons."}, "notes": ["Sites are numbered by element in the order of the structure's list, and are given only where an element's atoms differ by 0.05 e or more.", "A Bader charge is not an oxidation state: in a salt it's usually smaller, and in an alloy it also counts how the atoms share the space.", "Our own script averages the atoms' charges, and gives any maximum of the density on a bond between two like atoms of a non-metal or metalloid to those atoms.", "Electrons between the atoms, as in an electride, count as an atom's unless the density has a maximum there."], "values": {"mean_charges_e": {"Y": 0.12, "Sc": 0.37, "O": -1.59}, "charges_of_unlike_sites_e": {"Sc1": -0.92, "Sc2": 0.13, "Sc3": 1.13}, "mean_basin_volumes_Å3": {"Y": 27.6, "Sc": 21.2, "O": 13.5}}, "structure": {"cell": {"a": 5.043, "b": 15.611, "c": 6.402}, "sites": [["Y", "4c", 0, 0.2071, 0.25], ["Sc", "4c", 0, 0.803, 0.25], ["Sc", "4c", 0, 0.9956, 0.25], ["Sc", "8f", 0, 0.4032, 0.003], ["O", "4c", 0, 0.5017, 0.25]], "relaxed_in": "r²SCAN", "starting_structure": "a calculated one from the Alexandria database"}, "ground_state": {"method": "r²SCAN", "program": "our DFT code", "energy_above_hull_meV_per_atom": 134, "magnetic_order": "none"}, "run_times": {"this_property": ["Our DFT code, r²SCAN single point with Bader charges (12 atoms, 420 k-points): 17 s on 16 vCPUs (AMD EPYC)."]}}